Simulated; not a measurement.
{"formula": "Sr2NiSbO6", "space_group": "I4/m", "property": "phonon spectrum", "method": {"name": "harmonic phonons by finite displacements in r²SCAN+U", "program": "The DFT code for the forces and phonopy 4.13 for the interpolation, with our own scripts for the force constants and sums", "known_error": "In our tests of r²SCAN on magnetic insulators, mostly with a U, the highest optical frequency at Γ, without any longitudinal shift, was typically 1% from the measured one and at worst 35% (17 crystals), and the entropy, which lacks the spins' part, up to 22% too low (4)."}, "notes": ["The force constants are from frozen waves at 4 distinct wavevectors, on a superlattice that is at least 10 Å across.", "The sums over the modes are given whether or not the crystal survives to each temperature, and leave out anharmonicity, thermal expansion and the spins' part.", "An instability between the calculated wavevectors could be missed, as could a weak one to a uniform strain.", "The Debye temperature is that of a Debye spectrum with the same mean frequency, and can lie far from the usual one, which rests on the sound waves.", "The dispersion's lines are in the reciprocal axes of the conventional cell, and run from Γ up to the wave that doubles the primitive cell. A point with * is interpolated, which is least sure for the lowest branches, and can make a real mode imaginary. Without the LO–TO splitting, its longitudinal modes may be too low at ζ = 0, and any interpolated point is less sure.", "Wavevectors q are in the reciprocal axes of the conventional cell.", "The values leave out spin–orbit coupling.", "The remaining notes are on the crystal's structure and ground state.", "In our tests on oxides, the gap in r²SCAN with a U missed measured ones by 0.5 eV on average, and was about as often too wide as too narrow.", "r²SCAN+U can choose the wrong magnetic order, or give one to a crystal that really has none."], "caution": "Some of these results are doubtful; see the notes after them.", "values": {"has_imaginary_modes": false, "highest_frequency_cm-1": 737, "optical_frequencies_at_gamma_cm-1": [101, 101, 152, 153, 153, 155, 155, 178, 219, 233, 264, 264, 270, 288, 288, 298, 363, 363, 374, 374, 410, 516, 535, 623, 632, 632, 718], "frequencies_at_zone_boundary_cm-1": {"q = (1/2, 0, 1/2)": [69, 100, 110, 118, 121, 132, 176, 183, 188, 194, 199, 221, 227, 236, 275, 278, 282, 319, 342, 346, 356, 364, 412, 413, 557, 579, 593, 606, 669, 734], "q = (1/2, 1/2, 0)": [73, 97, 111, 117, 122, 160, 165, 166, 167, 180, 215, 248, 251, 274, 289, 294, 298, 311, 316, 316, 330, 390, 418, 427, 528, 614, 622, 624, 625, 707], "q = (0, 0, 1)": [101, 106, 106, 106, 106, 133, 155, 155, 166, 208, 240, 240, 246, 252, 252, 288, 314, 314, 325, 325, 369, 369, 390, 435, 520, 604, 625, 633, 633, 699]}, "dispersion_cm-1": {"(ζ, 0, 0)": {"ζ = 0": [0, 0, 0, 101, 101, 152, 153, 153, 155, 155, 178, 219, 233, 264, 264, 270, 288, 288, 298, 363, 363, 374, 374, 410, 516, 535, 623, 632, 632, 718], "ζ = 1/2*": [89, 91, 108, 119, 129, 137, 157, 176, 188, 196, 199, 227, 239, 258, 269, 274, 298, 299, 319, 353, 354, 385, 406, 411, 548, 578, 594, 621, 655, 737], "ζ = 1": [101, 106, 106, 106, 106, 133, 155, 155, 166, 208, 240, 240, 246, 252, 252, 288, 314, 314, 325, 325, 369, 369, 390, 435, 520, 604, 625, 633, 633, 699]}, "(ζ, ζ, 0)": {"ζ = 0": [0, 0, 0, 101, 101, 152, 153, 153, 155, 155, 178, 219, 233, 264, 264, 270, 288, 288, 298, 363, 363, 374, 374, 410, 516, 535, 623, 632, 632, 718], "ζ = 1/4*": [70, 87, 110, 123, 134, 136, 136, 157, 171, 178, 178, 237, 243, 257, 274, 274, 298, 299, 314, 342, 362, 388, 398, 404, 526, 564, 622, 629, 633, 727], "ζ = 1/2": [73, 97, 111, 117, 122, 160, 165, 166, 167, 180, 215, 248, 251, 274, 289, 294, 298, 311, 316, 316, 330, 390, 418, 427, 528, 614, 622, 624, 625, 707]}, "(0, 0, ζ)": {"ζ = 0": [0, 0, 0, 101, 101, 152, 153, 153, 155, 155, 178, 219, 233, 264, 264, 270, 288, 288, 298, 363, 363, 374, 374, 410, 516, 535, 623, 632, 632, 718], "ζ = 1/2*": [59, 59, 98, 124, 131, 131, 145, 145, 167, 178, 178, 219, 241, 264, 264, 280, 300, 300, 340, 352, 352, 372, 372, 423, 527, 554, 632, 632, 633, 709], "ζ = 1": [101, 106, 106, 106, 106, 133, 155, 155, 166, 208, 240, 240, 246, 252, 252, 288, 314, 314, 325, 325, 369, 369, 390, 435, 520, 604, 625, 633, 633, 699]}}, "density_of_states": {"bin_width_cm-1": 40, "percent_of_modes": [0, 2, 10, 10, 12, 7, 9, 10, 8, 6, 5, 0, 0, 4, 3, 7, 3, 1, 2]}, "mean_frequency_cm-1": 312, "mean_frequency_by_element_cm-1": {"Sr": 138, "Ni": 269, "Sb": 236, "O": 390}, "debye_temperature_of_the_mean_frequency_K": 599, "widest_gap_cm-1": 81, "branch_groups": [{"branches": 24, "range_cm-1": [0, 435], "kinetic_energy_percent": {"O": 51, "Sr": 25, "Ni": 12, "Sb": 12}}, {"branches": 5, "range_cm-1": [516, 669], "kinetic_energy_percent": {"O": 94}}, {"branches": 1, "range_cm-1": [699, 737], "kinetic_energy_percent": {"O": 97}}], "zero_point_energy_meV_per_atom": 58.1, "vibrational_free_energy_meV_per_atom": {"50 K": 58, "100 K": 56, "200 K": 46, "298 K": 27, "600 K": -67, "1000 K": -250}, "vibrational_entropy_J_per_K_mol_atoms": {"50 K": 1.3, "100 K": 5.4, "200 K": 14.4, "298 K": 21.8, "600 K": 37.3, "1000 K": 49.6}, "isochoric_heat_capacity_J_per_K_mol_atoms": {"50 K": 3.2, "100 K": 9.2, "200 K": 16.7, "298 K": 20.2, "600 K": 23.5, "1000 K": 24.4}, "isochoric_specific_heat_at_298_K_J_per_g_K": 0.447, "mean_on_site_force_constant_N_per_m": {"Sr": 113, "Ni": 295, "Sb": 526, "O": 172}, "rms_displacement_along_one_axis_at_298_K_Å": {"Sr": 0.079, "Ni": 0.059, "Sb": 0.053, "O": 0.089}, "rms_displacement_along_one_axis_at_0_K_Å": {"Sr": 0.04, "Ni": 0.036, "Sb": 0.028, "O": 0.059}, "rms_displacement_by_axis_at_298_K_Å": {"Sr": {"c": 0.082, "perpendicular to c": 0.078}, "Ni": {"c": 0.071, "perpendicular to c": 0.053}, "Sb": {"c": 0.052, "perpendicular to c": 0.054}, "O": {"c": 0.095, "perpendicular to c": 0.085}}}, "structure": {"cell": {"a": 5.434, "c": 8.236}, "sites": [["Sr", "4d", 0, 0.5, 0.25], ["Ni", "2a", 0, 0, 0], ["Sb", "2b", 0, 0, 0.5], ["O", "4e", 0, 0, 0.2621], ["O", "8h", 0.1995, 0.2904, 0]], "relaxed_in": "r²SCAN+U (U = 2.4 eV on Ni)", "starting_structure": "a calculated one from the Alexandria database"}, "ground_state": {"method": "r²SCAN+U", "program": "dft", "energy_above_hull_meV_per_atom": 37, "magnetic_order": "ferromagnetic"}, "notes_on_the_results": {"notes": ["No Born charges could be had, so the LO–TO splitting is left out near Γ, and the top of each band of modes may be too low. So may the highest frequency, and any gap between the bands may be too wide or not be real.", "The zone's boundary is listed only where a wave doubles the cell. The softest mode there has 52% of its kinetic energy on Sr, 25% on O and 24% on Sb. O moves furthest.", "The forces are those of its calculated ferromagnetic order at 0 K.", "The remaining notes are on the crystal's structure and ground state.", "The gap depends on the magnetic order: on the k-points of the final runs in r²SCAN+U, an order with opposed spins at +10.1 meV per Ni has a gap about 0.3 eV wider than the given order's."]}, "run_times": {"this_property": ["r²SCAN+U single point, 47 runs (spin-polarised): from 15 s (10 atoms, 8×8×8 k-mesh) to 2.5 min (20 atoms, 256 k-points) on 16 vCPUs, summing to 51 min.", "PBEsol+U single point, 5 runs (10 atoms, spin-polarised): from 5 s (4×4×4 k-mesh, light settings) to 21 s (9×9×9 k-mesh) on 4 vCPUs, summing to 52 s.", "PBEsol+U search for the lowest filling of the orbitals, 2 runs (10 atoms, 3×3×3 k-mesh, spin-polarised, light settings): 6 to 10 s each on 4 vCPUs (Intel Xeon).", "PBEsol+U relaxation (10 atoms, 144 k-points, spin-polarised, 6 steps): 26 s on 4 vCPUs (Intel Xeon).", "PBEsol+U relaxation (10 atoms, 300 k-points, spin-polarised, 2 steps): 6 s on 16 vCPUs (AMD EPYC).", "PBEsol+U single point with band energies, 5 runs (10 atoms, 9×9×9 k-mesh, spin-polarised): from 10 s (bands at 15 k-points) to 31 s (bands at 937 k-points) on 16 vCPUs, summing to 95 s.", "phonopy, phonon spectrum and thermal properties from given force constants (10 atoms): 2 s on 4 vCPUs (Intel Xeon).", "phonopy, phonon density of states from given force constants (10 atoms): 1 s on 4 vCPUs (Intel Xeon).", "phonopy, phonon dispersion from given force constants (10 atoms): 1 s on 4 vCPUs (Intel Xeon).", "Together these used 14 vCPU-hours."]}}